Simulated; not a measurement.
{"formula": "Ba2CuRuO6", "space_group": "I4/mmm", "property": "magnetic ground state among collinear orders", "method": {"name": "r²SCAN+U (U = 3 eV on Cu)", "program": "dft", "known_error": "It can choose the wrong order, or give one to a crystal that really has none, and on three antiferromagnets of divalent Cu in our tests, r²SCAN with a U made the strongest coupling 1.3 to 1.9 times the measured one. Its competing phases and elements may have used one too. Put on one zero, their energies agreed within 0.13 meV per atom in nine of ten, but about one magnetic run in fifty ended in another state."}, "notes": ["The moments are spins alone, and a site's is that within a sphere whose radius is about 0.4 of its atom's shortest bond. That holds only a third to three quarters of a 4d or 5d ion's spin.", "A label such as O1 counts that element's sites, in the structure's order."], "caution": "Some of these results are doubtful; see the notes after them.", "values": {"magnetic_order": "antiferromagnetic", "kind_of_order_is_decided_in_this_method": false, "net_moment_μB_per_formula_unit": 0.0, "site_moments_μB": {"Cu": [0.73, -0.73], "Ru": [1.06, -1.06], "O1": [0.05, -0.05], "O2": [0.15, -0.15]}, "list_of_orders": [{"order": "the ground state's order (spins opposed in none of the Cu–Ru pairs at 3.92 Å and all at 4.28 Å)", "energy_meV_per_magnetic_atom": -2.3}, {"order": "parallel spins", "energy_meV_per_magnetic_atom": 0}, {"order": "spins opposed in half of the Cu–Ru pairs at 3.92 Å and half at 4.28 Å", "energy_meV_per_magnetic_atom": 8.5}, {"order": "spins opposed in 1/4 of the Cu–Ru pairs at 3.92 Å and none at 4.28 Å", "energy_meV_per_magnetic_atom": 10.9}, {"order": "Cu opposed to Ru (spins opposed in all of the Cu–Ru pairs at 3.92 Å and all at 4.28 Å)", "energy_meV_per_magnetic_atom": 31}]}, "structure": {"cell": {"a": 5.536, "c": 8.583}, "sites": [["Ba", "4d", 0, 0.5, 0.25], ["Cu", "2a", 0, 0, 0], ["Ru", "2b", 0, 0, 0.5], ["O", "4e", 0, 0, 0.2779], ["O", "8h", 0.2531, 0.2531, 0]], "relaxed_in": "r²SCAN+U (U = 3 eV on Cu)", "starting_structure": "a calculated one from the Alexandria database"}, "ground_state": {"method": "r²SCAN+U", "program": "dft", "energy_above_hull_meV_per_atom": 27}, "notes_on_the_results": {"notes": ["By their coarse meshes of k-points, the list's energies can be several meV off.", "The crystal's relaxation began in space group I4mm with 10 atoms in the primitive cell, and ended within 0.03 Å of the higher symmetry of space group I4/mmm.", "The magnetic order is undecided, since the lowest states are too close to rank with confidence. One of them has a net moment of 3.0 μB per formula unit, and the values are for another. Spins are parallel out to 3.91 Å, and opposed in all of the Cu–Ru pairs at 4.29 Å and in none of the Cu–Cu pairs at 5.54 Å. The spins form alternating (001) layers, 4.3 Å apart. The pairs that O bridges at over 140° are Cu–O–Ru at 3.91 Å (180°), all parallel; and Cu–O–Ru at 4.29 Å (180°), all opposed.", "This is the lowest state found from 18 collinear starts. The list's distances and energies, per Cu or Ru atom, are from rougher runs with fewer k-points, on the structure relaxed from parallel spins. With the two compared states relaxed and with the full k-points, this state lies 2.7 meV per Cu or Ru atom below parallel spins. The list leaves out further states, from +28 up.", "The Cu and Ru ions lie on a symmetry axis and, by a rough count from the net moment, may have their d level partly filled. Uniform strains that split it led to no clearly lower state, but no run started from a Jahn–Teller distortion that alternates from ion to ion. So r²SCAN+U could have missed a gap that needs such a distortion, or an order of the orbitals or charges.", "The electrons with a U may settle in several states, and this is the lowest that a search found in this cell.", "The crystal comes out as a metal with its U, which suits insulators: a U favours moments, and an order of charges or orbitals that would open a gap can be missed.", "The ground state leaves out spin–orbit coupling, which is strong on Ru, and can change or remove the moments, and with them the order and any gap."]}}